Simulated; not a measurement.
{"formula": "Li2ZrF6", "space_group": "P-31m", "property": "the optical frequencies, with the atoms that move in each", "method": {"name": "lattice dynamics at Γ, starting from the crystal as relaxed in optB86b-vdW", "program": "VASP 6.6.1", "run_in": "optB86b-vdW", "as_run": ["VASP calculated the vibrations at Γ from displacements in optB86b-vdW, for the relaxed crystal."], "in_general": "The harmonic frequencies at the zone centre of the primitive cell are calculated in the ground state's own method and magnetic order, for a metal or an insulator. They leave out the longitudinal shift, anharmonicity and the rest of the zone, so they can't show that a crystal is stable. Against 15 or more crystals' measurements, r²SCAN's and HSE06's highest frequency was typically 2 or 3% off, more if soft. Our DFT code gives the force constants, or VASP the forces on displaced atoms, from which our own scripts take them. The scripts impose the crystal's symmetry and the acoustic sum rule, and find the modes."}, "notes": ["VASP calculated the vibrations at Γ from displacements in optB86b-vdW, for the relaxed crystal."], "structure": {"cell": {"a": 4.987, "c": 4.662}, "sites": [["Li", "2c", "1/3", "2/3", 0], ["Zr", "1b", 0, 0, 0.5], ["F", "6k", 0.3294, 0, 0.2442]], "relaxed_in": "optB86b-vdW", "starting_structure": "a measured one from the Crystallography Open Database"}, "values": {"lowest_optical_vibration_at_Γ_in_cm⁻¹": 163, "highest_vibration_at_Γ_without_the_longitudinal_shift_in_cm⁻¹": 568}, "notes_on_the_results": {"notes": ["Optical vibrations at Γ in cm⁻¹, each with the element that has the largest share of its kinetic energy: 163 (69% F), 164 (×2, 100% F), 174 (×2, 76% F), 200 (85% F), 234 (×2, 91% F), 245 (×2, 100% F), 265 (100% F), 276 (85% Li), 293 (100% F), 311 (×2, 91% Li), 332 (76% Li), 382 (×2, 90% Li), 445 (×2, 72% F), 473 (×2, 90% F), 486 (55% F), 568 (100% F). In a polar crystal these are the transverse frequencies.", "Each element's frequency in cm⁻¹, if one of its atoms moved in every primitive cell, all in step, with the other atoms held, as a root mean square over sites and directions: Li 337, Zr 261 and F 312. The root mean square of all the frequencies at Γ, with the three acoustic ones as zero, is 313 cm⁻¹."]}, "run_times": {"this_calculation": ["VASP, optB86b-vdW forces in one displaced cell for Γ phonons, 8 runs (9 atoms, 96 k-points): 43 to 87 s each on 16 vCPUs, summing to 8.8 min."]}}